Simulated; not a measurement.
{"formula": "Sn2Ta2O7", "space_group": "Fd-3m", "property": "the gap and the moments in a hybrid functional", "method": {"name": "a hybrid functional, starting from the crystal as relaxed in r²SCAN", "program": "dft", "settings": {"hybrid": "B3LYP"}, "run_in": "B3LYP", "as_run": ["The DFT code calculated the crystal as relaxed in r²SCAN, with no atom moved, in B3LYP, which has 20% exact exchange at every range, with parameters fitted to molecules."], "in_general": "Bands and any moments are made self-consistent in the hybrid from the ground state's magnetic order, with atoms held and without spin–orbit coupling. The less a crystal screens, the more exact exchange it needs. In our tests against 125 nonmagnetic solids' measured gaps, HSE06 was mostly nearer where PBE0 gave under 5 eV, which averaged 0.5 too wide. PBE0 was nearer above. Beyond 6.5 eV both fell short. The DFT code gives the levels and the moments, and our own scripts find the band edges among them."}, "notes": ["The DFT code calculated the crystal as relaxed in r²SCAN, with no atom moved, in B3LYP, which has 20% exact exchange at every range, with parameters fitted to molecules."], "values": {"band_gap_by_B3LYP_in_eV": 2.76}, "structure": {"origin_choice": 2, "cell": {"a": 10.629}, "sites": [["Sn", "16c", 0, 0, 0], ["Ta", "16d", 0.5, 0.5, 0.5], ["O", "8a", 0.125, 0.125, 0.125], ["O", "48f", 0.4377, 0.125, 0.125]], "relaxed_in": "r²SCAN", "starting_structure": "a calculated one from the Materials Project"}, "notes_on_the_results": {"notes": ["Band gap (B3LYP): 2.76 eV, indirect, from L to Γ. The least direct gap is 2.91 eV, at L. r²SCAN's own gap is 1.65 eV, and its least direct gap is 1.80 eV."]}, "run_times": {"this_calculation": ["B3LYP single point with band energies (22 atoms, 3×3×3 k-mesh, bands at 3 k-points): 26 s on 16 vCPUs (AMD EPYC)."]}}